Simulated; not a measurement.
{"formula": "CaNiCu2", "space_group": "R3m", "property": "relaxed structure and formation energy", "method": {"name": "r²SCAN", "program": "dft", "known_error": "On alloys and other crystals with few anions or none in our tests, it missed measured formation enthalpies by 0.05 eV per atom and volumes by 1.5% on average. Its competing phases and elements may have used any of our builds. Put on one zero, their energies agreed within 0.13 meV per atom in nine of ten, but about one magnetic run in fifty ended in another state."}, "notes": ["A learned potential took the relaxation's first steps, and DFT finished it. No distortion of lower symmetry was looked for, except any that an order of spins or orbitals brings, so the crystal may be unstable against one.", "The hull is built from a list of measured and predicted phases of these elements, in the same method. Most of those were relaxed by a learned potential and then loosely by DFT, which in a few left the potential's cell as it was.", "In our tests the cohesive energies of 22 transition metals missed by 0.4 eV per atom on average, and a compound carries its elements' errors in proportion.", "The states at the Fermi level are averaged over about 0.1 eV.", "A label such as Cu1 counts that element's sites, in the structure's order.", "The formation energy is relative to fcc Ca, ferromagnetic fcc Ni and fcc Cu."], "caution": "Some of these results are doubtful; see the notes after them.", "structure": {"cell": {"a": 4.088, "c": 14.466}, "sites": [["Ca", "3a", 0, 0, 0], ["Ni", "3a", 0, 0, 0.1888], ["Cu", "3a", 0, 0, 0.5047], ["Cu", "3a", 0, 0, 0.8091]], "relaxed_in": "r²SCAN", "before_relaxation": {"source": "a calculated one from the Alexandria database", "space_group": "R3m", "cell": {"a": 4.139, "c": 14.46}, "sites": [["Ca", "3a", 0, 0, 0], ["Ni", "3a", 0, 0, 0.1918], ["Cu", "3a", 0, 0, 0.5043], ["Cu", "3a", 0, 0, 0.8064]]}}, "values": {"formation_energy_eV_per_atom": -0.062, "energy_above_hull_meV_per_atom": 54, "cohesive_energy_eV_per_atom": 3.69, "band_gap_eV": 0.0, "states_at_fermi_level_per_eV_per_atom": 0.44, "unenhanced_sommerfeld_coefficient_mJ_per_K2_per_mol_of_atoms": 1.04, "density_g_per_cm3": 5.38, "volume_Å3_per_atom": 17.44, "magnetic_order": "none", "dimensions_of_bonding": 3, "is_polar": true, "nearest_neighbours_Å": {"Ni–Cu": 2.37, "Cu–Cu": 2.4, "Ca–Ni": 2.73}, "neighbours": {"Ca": "4 Ni (1 at 2.73 and 3 at 3.15 Å) and 10 Cu (1 at 2.76 and 9 at 3.13 to 3.42 Å)", "Ni": "6 Cu (3 at 2.37 and 3 at 2.45 Å) and 4 Ca (1 at 2.73 and 3 at 3.15 Å)", "Cu1": "3 Ni at 2.37 Å, 3 Cu at 2.40 Å and 6 Ca (3 at 3.33 and 3 at 3.42 Å) [distorted icosahedron]", "Cu2": "3 Cu at 2.40 Å, 3 Ni at 2.45 Å and 4 Ca (1 at 2.76 and 3 at 3.13 Å)"}, "lowest_mixture_of_other_formulas": [{"formula": "CaCu5", "space_group": "P6/mmm", "share_of_atoms": 0.562, "formation_energy_eV_per_atom": -0.115, "structure_is_from": "the Materials Project"}, {"formula": "CaNi2", "space_group": "Fd-3m", "share_of_atoms": 0.375, "formation_energy_eV_per_atom": -0.121, "structure_is_from": "the Materials Project"}, {"formula": "CaCu", "space_group": "P2_1/m", "share_of_atoms": 0.062, "formation_energy_eV_per_atom": -0.108, "structure_is_from": "the Materials Project"}], "energy_above_that_mixture_meV_per_atom": 54}, "notes_on_the_results": {"notes": ["Another structure of this formula, one from OQMD in space group R-3m, lies 37 meV per atom below the crystal. That structure has a formation energy of −0.099 eV per atom and 15.1 Å³ per atom, and is listed with 12 atoms in its primitive cell. On its own mesh of k-points, that structure's gap is zero in r²SCAN.", "No lower state came from starting with parallel or opposed spins."]}, "run_times": {"relaxation_and_ground_state": ["The learned potential PET-OMat, first guess at the structure, which DFT may not use (4 atoms): 8 s on 4 vCPUs (Intel Xeon).", "r²SCAN single point, 8 runs: from 5 s (4 atoms, 675 k-points, light settings) to 27 s (4 atoms, 675 k-points, spin-polarised, light settings) on 4 vCPUs (Intel Xeon), summing to 2.1 min.", "r²SCAN single point, 2 runs (8 atoms, spin-polarised, light settings): 21 s (392 k-points) and 32 s (350 k-points) on 16 vCPUs (Intel Xeon).", "r²SCAN relaxation (4 atoms, 675 k-points, 5 steps): 18 s on 4 vCPUs (Intel Xeon).", "r²SCAN relaxation (4 atoms, 3,584 k-points, 4 steps): 28 s on 16 vCPUs (Intel Xeon).", "r²SCAN single point with band energies (4 atoms, 675 k-points, bands at 366 k-points): 16 s on 4 vCPUs (Intel Xeon).", "Together these used 33 vCPU-minutes."]}}